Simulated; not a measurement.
{"formula": "Ca(OH)2", "space_group": "P-3m1", "property": "the optical frequencies, with the atoms that move in each", "method": {"name": "lattice dynamics at Γ, starting from the crystal as relaxed in revPBE", "program": "our DFT code", "run_in": "revPBE", "as_run": ["Our DFT code calculated the vibrations at Γ by perturbation theory in revPBE, for the relaxed crystal."], "in_general": "The harmonic frequencies at the zone centre of the primitive cell are calculated in the ground state's own method and magnetic order, for a metal or an insulator. They leave out the longitudinal shift, anharmonicity and the rest of the zone, so they can't show that a crystal is stable. Against 15 or more crystals' measurements, r²SCAN's and HSE06's highest frequency was typically 2 or 3% off, more if soft. Our DFT code gives the force constants, or VASP the forces on displaced atoms, from which our own scripts take them. The scripts impose the crystal's symmetry and the acoustic sum rule, and find the modes."}, "notes": ["Our DFT code calculated the vibrations at Γ by perturbation theory in revPBE, for the relaxed crystal."], "structure": {"cell": {"a": 3.676, "c": 5.498}, "sites": [["Ca", "1a", 0, 0, 0], ["O", "2d", "1/3", "2/3", 0.2081], ["H", "2d", "1/3", "2/3", 0.3841]], "relaxed_in": "revPBE", "starting_structure": "a measured one from the Crystallography Open Database"}, "values": {"lowest_optical_vibration_at_Γ_in_cm⁻¹": 223, "highest_vibration_at_Γ_without_the_longitudinal_shift_in_cm⁻¹": 3743}, "notes_on_the_results": {"notes": ["Optical vibrations at Γ in cm⁻¹, each with the element that has the largest share of its kinetic energy: 223 (×2, 99% O), 248 (×2, 53% O), 330 (94% O), 344 (51% O), 394 (×2, 96% H), 564 (×2, 99% H), 3733 (94% H), 3743 (94% H). In a polar crystal these are the transverse frequencies.", "Each element's frequency in cm⁻¹, if one of its atoms moved in every primitive cell, all in step, with the other atoms held, as a root mean square over sites and directions: Ca 193, O 573 and H 2131. That leaves out the forces between an atom and its own copies, the nearest 3.7 Å away, so an atom that moved alone could be far faster. The root mean square of all the frequencies at Γ, with the three acoustic ones as zero, is 1399 cm⁻¹."]}, "run_times": {"this_calculation": ["Our DFT code, revPBE DFPT Γ-point phonons with their ground state (5 atoms, 144 k-points): 8 s on 4 vCPUs (AMD EPYC)."]}}